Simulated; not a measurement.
{"material": "amorphous Zn₅₃Sn₃₀Si₁₇ oxide", "nominal_atomic_percent": {"O": 59.51, "Si": 6.88, "Sn": 12.15, "Zn": 21.46}, "how_its_cells_were_made": "The learned potential PET-MAD-S 1.6 cooled 6 melts of about 100 atoms (starting temperature 2900 to 3800 K) at 63 to 83 K/ps, with its pressure corrected to DFT's, to 45% of their starting temperature, and then to 300 K in a few ps. VASP, in r²SCAN+rVV10 without spin, then relaxed each glass's atoms and volume at 0 K. Springs kept the hot anions from pairing. So fast a quench leaves more disorder than a real glass has, and the composition may really crystallise or unmix.", "cell": "Number 4 of 6. One cell's values scatter about the glass's.", "atoms_in_the_cell": {"O": 60, "Si": 7, "Sn": 12, "Zn": 22}, "structure": {"method": "A learned potential's quench, last relaxed in r²SCAN+rVV10 by our DFT code.", "cubic_cell_side_angstrom": 10.724, "positions_angstrom": {"O": [[7.64, 9.16, 4.55], [4.08, 4.13, 7.19], [0.27, 5.83, 3.42], [8.97, 9.46, 1.69], [10.35, 10.36, 9.2], [1.12, 9.74, 0.95], [3.98, 6.86, 1.87], [1.98, 5.49, 0.96], [3.87, 9.59, 4.76], [2.42, 0.61, 9.63], [5.06, 0.09, 9.42], [3.66, 1.07, 7.43], [8.47, 3.76, 4.88], [9.09, 1.06, 4.26], [7.44, 7.04, 6.04], [5.78, 1.96, 0.74], [4.67, 7.04, 6.13], [10.54, 8.93, 4.29], [1.59, 2.15, 1.06], [5.17, 4.34, 1.45], [6.69, 2.82, 3.0], [9.25, 1.77, 1.17], [0.13, 2.76, 5.96], [1.72, 0.35, 3.68], [7.46, 7.79, 9.29], [5.87, 9.5, 7.19], [5.65, 7.93, 3.51], [10.18, 6.11, 5.88], [3.94, 10.34, 1.59], [1.82, 7.95, 6.28], [0.96, 10.71, 6.38], [7.46, 0.26, 10.15], [3.38, 4.15, 9.72], [3.24, 5.15, 3.87], [6.0, 8.71, 0.6], [0.93, 7.65, 9.32], [2.08, 8.25, 3.2], [4.03, 2.25, 2.76], [8.75, 3.16, 8.01], [5.87, 3.89, 5.35], [6.25, 2.51, 8.0], [2.27, 5.88, 7.91], [5.17, 6.52, 9.93], [5.76, 1.05, 5.2], [3.19, 2.27, 5.28], [3.06, 9.25, 8.55], [9.91, 5.83, 8.55], [0.64, 3.21, 3.35], [8.7, 7.08, 3.24], [9.2, 4.7, 1.88], [0.16, 4.04, 10.38], [8.34, 0.53, 6.97], [10.4, 7.07, 1.23], [1.65, 3.26, 8.13], [6.79, 5.3, 3.39], [7.39, 3.86, 10.16], [6.68, 10.51, 2.37], [9.6, 8.29, 7.16], [6.94, 5.13, 7.91], [7.25, 6.74, 1.02]], "Si": [[7.03, 3.94, 4.2], [3.65, 0.07, 8.67], [7.29, 3.65, 8.53], [9.76, 6.15, 2.39], [2.85, 4.4, 8.17], [5.34, 2.8, 2.04], [6.44, 7.39, 10.48]], "Sn": [[5.65, 10.69, 0.6], [5.74, 8.63, 5.47], [10.65, 3.16, 1.46], [0.54, 6.95, 7.42], [8.22, 6.72, 7.84], [3.92, 5.5, 0.37], [9.14, 7.79, 5.13], [4.91, 2.38, 6.43], [7.3, 8.52, 2.44], [2.11, 6.34, 2.78], [1.72, 9.45, 4.93], [1.34, 9.55, 9.75]], "Zn": [[5.01, 5.96, 3.41], [3.98, 8.78, 2.68], [8.45, 0.65, 2.56], [0.07, 8.86, 2.29], [0.23, 1.44, 4.36], [8.96, 2.29, 6.22], [10.43, 3.82, 8.5], [9.14, 10.19, 10.64], [10.41, 4.37, 4.87], [4.05, 0.75, 4.15], [5.52, 5.42, 6.54], [7.53, 0.34, 5.17], [1.77, 1.79, 6.59], [2.21, 0.47, 1.75], [2.62, 3.3, 3.75], [3.45, 7.75, 7.38], [2.01, 2.55, 10.01], [0.38, 6.05, 10.44], [6.85, 0.08, 8.22], [9.99, 10.34, 7.28], [7.26, 4.84, 1.31], [7.73, 2.08, 0.02]]}}, "density": {"method": "The volume that VASP's r²SCAN+rVV10 gave after the learned potential's quench.", "known_error": "It was 4% from the measured density (root mean square) in 45 oxide glasses and dense films.", "g_per_cm3": 5.41}, "thermal_conductivity": {"method": "Calculated by the harmonic theory of Allen and Feldman, in r²SCAN+rVV10 without spin, by our plane-wave PAW DFT code. That relaxed the cell's atoms again at its volume, to 0.003 eV/Å, and found its force constants by perturbation theory, at 500 eV and Γ. They were interpolated to 4×4×4 wavevectors, with the long-ranged forces of the Born charges. A mode's diffusivity sums its couplings to the others by the heat flux, and we gave that sum's delta function a Gaussian's standard deviation of 1 meV, which is four spacings of the lower half of the modes. The modes have Bose–Einstein statistics, and the structure is frozen at every temperature. Anharmonicity, the long free paths of sound waves, any electrons' heat and a film's interfaces are left out.", "known_error": "It usually reads low, and it failed its check on films. For about 55 bulk oxide glasses at room temperature, it gave a median 0.8 of the measured value, and 0.65 to 1.1 for eight in ten. About a quarter of those were measured as diffusivities, which we multiplied by our own heat capacities. For 19 oxide and nitride films the median was 0.8 too, but that range was 0.5 to 1.6, and it predicted the changes between one laboratory's films no better than assuming none. In–Zn and In–Ga–Zn oxides read 0.45 to 0.75, and no oxide of Hf or Zr could be checked. Other temperatures are nearly unchecked, and the cold values can be much lower still, as Si₃N₄'s was at 100 K.", "at_300_k_w_per_m_k": 0.73, "along_x_y_and_z_at_300_k_w_per_m_k": [0.738, 0.706, 0.746], "by_temperature_w_per_m_k": {"100 K": 0.433, "150 K": 0.557, "200 K": 0.637, "250 K": 0.692, "300 K": 0.73, "400 K": 0.777, "500 K": 0.803, "600 K": 0.819}}, "dielectric_response": {"method": "Perturbation theory in r²SCAN+rVV10 by our DFT code, on a shifted 2×2×2 mesh, with the ions' part from the harmonic modes at Γ. One soft mode can dominate that part in a cell.", "known_error": "These weren't themselves checked against measurements. In 356 oxide cells both constants were a median 2% above those of a method in VASP, whose static constant erred by about 25% against measured oxides. That one was 1.6 to 1.8 times too high for five of nine films with much La or Zr, and only 0.4 to 0.6 of the four highest measured constants, those of Nb₂O₅, SrTa₂O₆, LaLuO₃ and a bismuth borate.", "electronic_dielectric_constant": 3.76, "static_dielectric_constant": 12.1, "mean_born_charges_e": {"O": -1.96, "Si": 3.29, "Sn": 3.89, "Zn": 2.18}}, "run_times": ["r²SCAN+rVV10 relaxation, perturbation theory with a field and Allen–Feldman sums in our DFT code (101 atoms): 696 s on 16 vCPUs (AMD EPYC)."]}